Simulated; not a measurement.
{"material": "amorphous Zr₈₃Lu₁₇ oxide", "family": "amorphous high-κ oxides", "design": {"base": "Zr", "second": "Lu", "second_percent": 17, "third": null, "third_percent": 0, "fourth": null, "fourth_percent": 0, "nitrogen": 0}, "nominal_atomic_percent": {"Lu": 5.83, "O": 65.69, "Zr": 28.47}, "method": "The learned potential PET-MAD-S 1.6 cooled 6 melts of about 102 atoms (starting temperature 3900 to 4200 K) at 85 to 93 K/ps, with its pressure corrected to DFT's, to 45% of their starting temperature, and then to 300 K in a few ps. r²SCAN+rVV10 then relaxed each glass's atoms and volume at 0 K. Springs kept the hot anions from pairing. So fast a quench leaves more disorder than a real glass has, and the composition may really crystallise or unmix. VASP then calculated the cells in r²SCAN+rVV10 at one k-point, without spin. A cell counts as relaxed if no force is over 0.15 eV/Å. A learned potential proposes how the ions follow a strain or a field, and directions in which it slides are pinned. That can leave one cell's modulus a fifth too high. The moduli are Voigt's averages, an upper bound. Neighbours are counted within 1.32 times the cation's usual distance to its three nearest anions, and their means are over the cations. The mean bond length averages each kind of bond's median. The formation energy is from the elements' crystals and molecules, whose runs had their own cutoff and k-meshes, with no correction. The electrons' responses are plain r²SCAN's. The spectrum is of independent electrons on a finer mesh, with the empty bands raised by HSE06's shift. Tauc's line is fitted where α is 30,000 to 200,000 per cm, and no gap is given where it ends well below the cells' lowest transitions. The index is at 633 nm, from ε∞ in a finite field, with that spectrum's dispersion.", "check_against_measurements": {"summary": "Against measurements on dense films and bulk glasses of oxides and oxynitrides, this method's mean error, and its root-mean-square error in a change, were: density 1% low and 5% (45 cases); Young's modulus 18% low and 21% (29 cases); index 1% high and 3% (34 cases); dielectric constant κ 3% low and 37% (76 cases); Tauc gap 13% low and 23% (31 cases, and 1 with no value). Over amorphous materials of all sorts, they were 1% high and 2% for 50 bond lengths, and 1% high and 13% for 53 coordination numbers. No formation energy or thermal conductivity was compared.", "properties": {"density": {"bar": "met", "least_change_taken_as_resolved": "12%"}, "Young's modulus": {"bar": "missed, with an error in a change of 21% (23% among films), against a bar of 11% and 64% for predicting no change", "least_change_taken_as_resolved": "26%"}, "refractive index": {"bar": "missed, with an error in a change of 4.1% among films, against a bar of 3.5% and 19% for predicting no change", "least_change_taken_as_resolved": "7%"}, "dielectric constant κ": {"bar": "missed, with an error in a change of 37% (45% among films), against a bar of 15% and 90% for predicting no change", "least_change_taken_as_resolved": "57%"}, "Tauc gap": {"bar": "missed, with an error in a change of 23%, against a bar of 9% and 39% for predicting no change", "least_change_taken_as_resolved": "26%"}, "mean bond length": {"bar": "missed, with an error in a change of 2.7% among films, against a bar of 2% and 22% for predicting no change", "least_change_taken_as_resolved": "4%"}, "mean coordination number": {"bar": "missed, with an error in a change of 13% (15% among films), against a bar of 10% and 69% for predicting no change", "least_change_taken_as_resolved": "17%"}}}, "known_limit": "In the comparison with measurements, five of nine films with much La or Zr had a calculated κ of 1.6 to 1.8 times the measured one, though two of LaLuO₃ had a third too little. So a rise in κ that comes from adding either may not be real.", "density_g_per_cm3": {"mean": 6.097, "standard_error": 0.033, "cells": 6}, "youngs_modulus_gpa": {"mean": 124.858, "standard_error": 4.295, "cells": 5}, "refractive_index": {"mean": 2.15, "standard_error": 0.006, "cells": 4}, "static_dielectric_constant": {"mean": 22.355, "standard_error": 0.618, "cells": 4}, "tauc_gap_ev": {"mean": 5.123, "standard_error": 0.03, "cells": 4}, "mean_coordination": {"mean": 6.407, "standard_error": 0.034, "cells": 6}, "mean_bond_length_angstrom": {"mean": 2.146, "standard_error": 0.002, "cells": 6}, "formation_energy_ev_per_atom": {"mean": -3.683, "standard_error": 0.005, "cells": 6}, "reuss_lower_bound_on_youngs_modulus_gpa": 98.729, "neighbours": {"Lu": {"O": {"number": 6.694, "median_distance_angstrom": 2.254}}, "O": {"Lu": {"number": 0.602, "median_distance_angstrom": 2.254}, "Zr": {"number": 2.745, "median_distance_angstrom": 2.122}}, "Zr": {"O": {"number": 6.347, "median_distance_angstrom": 2.122}}}, "spectrum": {"note": "Near and below the gap it includes the defect states that so fast a quench leaves.", "photon_energy_ev": [4.1, 4.6, 5.1, 5.6, 6.1, 6.6, 7.1, 7.6, 8.1], "epsilon_2": [0.0, 0.0, 0.02, 0.405, 1.552, 3.252, 4.742, 5.553, 5.784]}, "notes_on_the_results": {"remarks": ["Cell 6 gave no elastic constants. They came out unstable, which this method's noise can cause.", "HSE06's highest filled and lowest empty levels at Γ, which may be a defect's, lie 4.93, 5.21, 4.95, 5.14 eV apart in the cells. It puts the six levels on each side of the gap 1.15 eV further apart, on average, than r²SCAN does.", "Tauc's line is fitted to the cells' mean r²SCAN spectrum of independent electrons, raised by that much, where α is 30,000 to 200,000 cm⁻¹. α first reaches 10,000 cm⁻¹ at 5.35 eV and 100,000 cm⁻¹ at 5.90 eV.", "The cells' own indices are 2.154, 2.145, 2.165, 2.136, and those cells' mean density is 6.090 g/cm³."]}, "run_times": ["melt and quench on the learned potential PET-MAD-S 1.6 (with VASP's single points, to correct its pressure), 6 runs (99 to 102 atoms): 8,993 to 13,528 s each on 4 vCPUs (AMD EPYC).", "r²SCAN+rVV10 relaxation in VASP, 6 runs (99 to 102 atoms): 763 to 3,246 s each on 16 vCPUs (AMD EPYC, Intel Xeon).", "r²SCAN response to a field in VASP, 4 runs (99 to 102 atoms): 1,549 to 2,970 s each on 16 vCPUs (AMD EPYC, Intel Xeon).", "r²SCAN+rVV10 force constants in VASP, 4 runs (99 to 102 atoms): 691 to 1,142 s each on 16 vCPUs (AMD EPYC, Intel Xeon).", "r²SCAN+rVV10 elastic constants in VASP, 5 runs (99 to 102 atoms): 1,041 to 1,649 s each on 16 vCPUs (AMD EPYC, Intel Xeon).", "HSE06 levels in VASP, 4 runs (99 to 102 atoms): 470 to 1,086 s each on 16 vCPUs (AMD EPYC, Intel Xeon).", "r²SCAN optical spectrum in VASP, 4 runs (99 to 102 atoms): 911 to 1,346 s each on 16 vCPUs (AMD EPYC, Intel Xeon).", "r²SCAN+rVV10 elastic constants in VASP, with no result: 1,177 s on 16 vCPUs (Intel Xeon)."]}